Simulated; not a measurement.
{"formula": "BaMg4Ge3", "space_group": "P4/mmm", "property": "surface energy and work function", "of": {"face": "(1 0 2)", "termination": "Mg, with Ge at 0.50 Å beneath it as cut"}, "method": {"name": "r²SCAN on a slab", "program": "dft", "known_error": "In our r²SCAN tests, work functions were 0.2 eV too low on average and up to 0.7 (37 faces of 16 crystals), and five elements' mean surface energies within 21% of measurement; compounds' are untested."}, "notes": ["The surface stress is rough: in our test on one face of a metal, it went from 0.8 to 1.9 N/m with the mesh and the thickness.", "The slab is bare and stoichiometric. A learned potential (PET-OMat) chose its cut and starting positions, from which r²SCAN relaxed it. A reconstruction may have been missed, and no other thickness was tried."], "values": {"surface_energy_J_per_m2": 0.69, "work_function_eV": 3.49, "tensile_surface_stress_averaged_over_directions_N_per_m": 0.8, "outer_atoms_move_out_from_slab_middle_A": {"Mg": -0.33}}, "structure": {"cell": {"a": 4.63, "c": 8.735}, "sites": [["Ba", "1a", 0, 0, 0], ["Mg", "4i", 0, 0.5, 0.3192], ["Ge", "1b", 0, 0, 0.5], ["Ge", "2h", 0.5, 0.5, 0.1482]], "relaxed_in": "r²SCAN", "starting_structure": "a measured one from the Crystallography Open Database", "slab": {"atoms": 32, "thickness_A": 12.7, "surface_cell": {"a": 4.63, "b": 12.73, "gamma": 90.0}}}, "ground_state": {"method": "r²SCAN", "program": "dft", "energy_above_hull_meV_per_atom": 0, "magnetic_order": "none"}, "notes_on_the_results": {"notes": ["The cut breaks 10.2 Ba–Mg (3.62 Å), 8.5 Mg–Mg (3.16 to 3.27 Å), 6.8 Ba–Ge (3.52 Å), 6.8 Mg–Ge (2.75 to 2.80 Å) and 1.7 Ge–Ge (2.59 Å) bonds per nm², for the two new faces together."]}, "run_times": {"this_property": ["The learned potential PET-OMat, first guess at the structure, which DFT may not use (8 atoms): 9 s on 4 vCPUs (Intel Xeon).", "The learned potential PET-OMat, screening and relaxations of candidate slabs, 3 runs (at most 112 atoms): from 33 s (1 face) to 4.3 min (12 faces) on 16 vCPUs (AMD EPYC), summing to 5.7 min.", "r²SCAN relaxation in a fixed cell, 3 runs (cell with vacuum): from 35 s (24 atoms, 40 k-points, 4 steps) to 81 s (32 atoms, 32 k-points, 5 steps) on 16 vCPUs (AMD EPYC), summing to 2.7 min.", "r²SCAN single point, 4 runs: from 25 s (24 atoms, 84 k-points, cell with vacuum) to 69 s (32 atoms, 60 k-points, cell with vacuum) on 16 vCPUs (AMD EPYC), summing to 3.1 min.", "r²SCAN single point, 2 runs (8 atoms): 28 s (1,176 k-points) and 51 s (1,260 k-points) on 4 vCPUs (AMD EPYC).", "Together these used 3.2 vCPU-hours.", "These runs were for 3 cuts of its faces together."]}}